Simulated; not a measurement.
{"formula": "AgPuF6", "space_group": "R-3", "property": "refractive index and optical absorption", "method": {"name": "r²SCAN by independent particles, moved to HSE06's gap, without excitons, local fields, phonons or spin–orbit coupling", "program": "dft", "known_error": "We have no test on magnets, and in our tests on 54 other crystals with direct gaps over 1.2 eV, it missed the refractive index measured below the gap by 3% on average."}, "notes": ["Spin–orbit coupling, which is left out, splits a partly filled f shell, and may change the gap and this spectrum markedly.", "The onsets share the error of HSE06's gap. We have no test on such magnets, and in our tests on four magnetic dioxides of actinides HSE06 missed the measured gap by 0.3 eV on average.", "Coordinates of k are in the reciprocal axes of the conventional cell.", "The remaining notes are on the crystal's structure and ground state.", "A partly filled 5f shell has several states in r²SCAN, and a calculation can end in one that is up to 0.1 eV per atom above the lowest, with another gap and another ranking of the magnetic orders.", "r²SCAN puts the filled 5f levels of plutonium too high and the empty ones too low, so the real gap may be much wider than r²SCAN's, as it was by 1.5 to 2 eV in our tests of three dioxides.", "r²SCAN can choose the wrong magnetic order, or give one to a crystal that really has none."], "caution": "Some of these results are doubtful; see the notes after them.", "values": {"refractive_index_at_long_wavelengths": 1.95, "electronic_permittivity": 3.8, "refractive_index_at_589_nm": 2.98, "refractive_index_at_589_nm_by_polarisation": {"across c": 2.78, "along c": 3.35}, "birefringence_at_long_wavelengths": 0.134, "birefringence_at_589_nm": 0.57, "abbe_number": null, "onset_of_direct_absorption_at_1_per_μm_eV": 2.13, "onset_above_band_gap_eV": 0.47, "onset_of_direct_absorption_at_10_per_μm_eV": 2.19, "direct_absorption_at_589_nm_per_μm": 0.13, "efficiency_of_an_ideal_solar_cell_0.5_μm_thick_by_direct_absorption_percent": 15.5}, "structure": {"cell": {"a": 5.597, "c": 16.298}, "sites": [["Ag", "3a", 0, 0, 0], ["Pu", "3b", 0, 0, 0.5], ["F", "18f", 0.0146, 0.3874, 0.2416]], "relaxed_in": "r²SCAN", "starting_structure": "a calculated one from the Alexandria database"}, "ground_state": {"method": "r²SCAN", "program": "dft", "energy_above_hull_meV_per_atom": 57, "magnetic_order": "ferromagnetic", "kind_of_order_is_decided_in_this_method": false}, "notes_on_the_results": {"notes": ["Every transition is moved up by 1.09 eV, which makes the least direct gap 1.67 eV, as in HSE06. That is also its band gap.", "The transition across r²SCAN's least direct gap, at the zone-boundary point k = (0, 0.5, 1), is forbidden or nearly so: its Kane energy 2|p|²/m is under 0.01 eV. No transition at that point up to 3.0 eV higher has a mean Kane energy of 1 eV.", "Direct absorption that is under 1 per μm, but can still matter in a thick piece, begins at the least direct gap of 1.67 eV.", "The polarisations' onsets lie close together: their spread, from where one reaches 1 per μm to where all do, is 0.02 eV.", "Up to 9 eV, the mean ε₂, smoothed by 0.1 eV, has 8 peaks, of which the lowest in energy and the most prominent are 12 at 2.4 eV, 3.5 at 3.7 eV, 2.0 at 6.8 eV and 2.4 at 7.9 eV.", "Light of 589 nm lies above the direct gap, so the index there is the real part of a complex one, which we haven't tested and which can change fast with the wavelength. The mean index doesn't rise from 656 nm to 486, where it is 2.44 and 1.13, so it has no Abbe number.", "Sunlight (AM1.5G) offers 23.5 mA/cm² above the band gap of 1.67 eV, of which a film 500 nm thick on a mirror, with no reflection at its front, absorbs 12.5. With only the radiative loss of a perfect absorber with that gap, a film's efficiency would be 15.5%. That is as uncertain as the absorption near the edge.", "The shift exceeds the gap that it corrects, so the strength of the absorption near the edge is uncertain. Where that absorption is strong, the index is uncertain too, even at long wavelengths. In a magnet one shift for all transitions is crude, and those within an ion's own shell, which colour many such crystals, are missing. With Pu, spin–orbit coupling could lower the edge by anything from almost nothing to about 1.2 eV, and no value from this spectrum is corrected for that. If p, d or f levels of Pu form a band edge, spin–orbit coupling mixes them, which can brighten a weak or forbidden transition, though not one that parity forbids. r²SCAN misplaces the f levels of Pu, so the transitions from or to them are unreliable.", "The remaining notes are on the crystal's structure and ground state.", "Started from a learned potential's guess instead, DFT relaxes the crystal into another form, with space group Fm-3m and 21.47 Å³ per atom, which is 3 meV per atom lower.", "Another structure of this formula, one built by analogy with a form of AgUF₆, in space group P4_2/mcm, lies 9 meV per atom below the crystal.", "The ground state's moments on plutonium are the spins alone, without the orbital moments that spin–orbit coupling brings. The real moments on plutonium, and their order, may be quite different, or they may vanish.", "The magnetic order is undecided, since the lowest states are too close to rank with confidence.", "The gap depends on the order: in r²SCAN and on the same k-points, another state, with opposed spins and no net moment, has a gap that is 0.07 eV wider."]}, "run_times": {"this_property": ["HSE06 single point with band energies, 2 runs (8 atoms, 4×4×4 k-mesh, bands at 1 k-point, spin-polarised): 5.9 to 6.2 min each on 16 vCPUs (AMD EPYC).", "PBEsol+U single point, 3 runs (8 atoms, 16 k-points, spin-polarised): 7 to 18 s each on 4 vCPUs (Intel Xeon), summing to 36 s.", "PBEsol+U search for the lowest filling of the orbitals (8 atoms, 16 k-points, spin-polarised, light settings): 2.8 min on 4 vCPUs (Intel Xeon).", "r²SCAN single point with independent-particle optics, 2 runs (8 atoms, 392 k-points, spin-polarised): 43 s (1 k-point for the optics, 24 empty bands) and 2.0 min (42 empty bands, k·p interpolation between the k-points) on 16 vCPUs (AMD EPYC).", "Together these used 4.2 vCPU-hours."]}}